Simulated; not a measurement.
{"subject": "Diffusion of Ta along the coincidence interface of Ru(0001) with N-terminated wurtzite AlN(000-1)", "series": ["Solutes and the host's own atoms diffusing along the coincidence interface of Ru(0001) with N-terminated wurtzite AlN(000-1), in which the moving element changes", "Diffusion of Ta along interfaces of Ru (hcp), in which the liner or cap changes"], "method": "Plane-wave PAW r²SCAN, at a cutoff of 510 eV, with no spin–orbit coupling, zero-point energy, tunnelling or entropy. The periodic cell has 156 sites and one defect, 9.4 Å from its images. Its size is fixed, as are the atoms at its second interface, 15.0 Å away through the Ru and 10.3 Å on the other side. The perfect crystal's cell has 96 sites, and meshes that are about as dense. A learned potential proposed the defect's forms and the hops between them, some of several atoms at once, from 4.5 Å into the Ru, where heights are negative, to 1.0 Å beyond the interface. The guest wasn't tried on the sites of the AlN or inside that, where it may lie lower. An optimiser of ours then relaxed on r²SCAN's forces the forms that might be lowest, and the forms and saddles of the lowest routes, aiming at 0.03 eV/Å, on 6 k-points and with a Gaussian smearing of 0.25 eV. Those runs had no spin. It passed by those of the host's hops that the potential, corrected by the case's DFT results, put about 0.3 eV or more under their route's top. Hops in which atoms pass from site to site in a ring round the cell were left out. Each relaxed hop was traced from end to end, in steps that move no atom by more than about 1 Å, so a short one may have no points but its ends and its top. No frequencies were calculated. Each energy is a single point on 31 k-points, with a search for lower electronic states, extrapolated from a smearing of 0.15 eV. There the program solves a few k-points and interpolates to the rest, and the search's trials take a coarser mesh. The other methods are such single points on r²SCAN's deciding structures, on 31 k-points, scaled to their own volume of Ru: PBEsol (480 eV, lengths × 0.9954) and RPBE (480 eV, lengths × 1.0116). Lengths, charges and moments are r²SCAN's. A route is a chain of hops that carries Ta on without end, at least partly along the named direction, and its migration barrier is its highest point over that defect's lowest form. A guest and its vacancy or extra atom travel together, within about half the cell's width, so routes on which they part are left out. Each activation energy counts from the lowest state in its own cell, so where the interface binds the mover it can have a higher one than the crystal and still carry more. An activation energy adds the cost of forming that defect from the lowest state of Ta in the same cell, with the host's atoms taken from or given to the perfect crystal.", "known_errors": "In random cases without a gap, a second search, twice as hard and on another potential, changed the easiest direction's value by 0.03 eV on average (2% of the mean value), and by over 0.1 eV in 4 of 32, and the other direction's by 0.02 eV on average (1% of the mean value), and by over 0.1 eV in 3 of 32. In tests, mostly of metals' grain boundaries, a new search in a cell of about twice the area changed the easiest direction's value by 0.15 eV on average (8% of the mean value), and by over 0.1 eV in 7 of 12, and the other direction's by 0.13 eV on average (6% of the mean value), and by over 0.1 eV in 3 of 11. One ordered boundary or interface at 0 K isn't a real one, which is more disordered and has many routes.", "lab_check": "This sort missed its lab check, of activation energies along wires' interfaces. Differences between liners or caps were off by 0.39 eV, or 128% of their measured size. Real liners and caps are often amorphous, and ours are crystals.", "clean_interface": {"method": "r²SCAN", "surface_cells_of_wire_and_partner": [4, 3], "angle_between_their_shortest_lattice_vectors_deg": 30.0, "wire_strain_percent": 0, "partner_principal_strains_percent": [0.5, 0.5], "wire_thickness_A": 15.0, "partner_thickness_A": 10.3, "wire_atoms_in_a_full_layer": 12, "wire_atoms_added_at_the_interface": 0, "wires_outer_layers": [{"atoms": 12, "spacing_from_the_partners_first_layer_A": 2.09}], "pairs_across_the_interface": {"Ru-Al": {"shortest_A": 2.83, "within_3.2_A": {"pairs_per_nm2": 11.8, "mean_A": 2.83}}, "Ru-N": {"shortest_A": 2.2, "within_2.6_A": {"pairs_per_nm2": 11.8, "mean_A": 2.2}}}, "work_of_separation_J_m2": 3.52, "work_of_parting_one_layer_within_the_wire_J_m2": 5.36, "found_by": "learned potentials' searches over translations and the number of the wire's atoms, with the lowest forms relaxed in r²SCAN. The orientation and termination were chosen, and the interface was kept sharp."}, "doubts": ["Some of these results are doubtful; see the notes after them."], "in_the_perfect_crystal": [{"defect": "Ta on a site", "searched": {"PET-MAD": {"starts": 5, "forms": 1}, "r²SCAN": {"forms": 1}}, "forms": [{"form": "A", "Ta": {"neighbours_A": {"Ru": [2.68, 2.68, 2.68, 2.68, 2.68, 2.68, 2.74, 2.74, 2.74, 2.74, 2.74, 2.74]}, "next_atom_beyond_those_A": 3.78, "Voronoi_volume_A3": 14.0, "from_the_nearest_Ru_site_A": 0.0, "Bader_charge_e": 1.4}, "over_the_lowest_form_eV": {"r²SCAN": 0.0}}], "lowest_form_over_the_lowest_state_of_Ta_here_eV": {"r²SCAN": 0.0, "PBEsol": 0.0, "RPBE": 0.0}}, {"defect": "Ta in place of Ru, with one Ru vacancy", "searched": {"PET-MAD": {"starts": 40, "forms": 14, "paths": 50}, "r²SCAN": {"forms": 7, "paths": 3, "further_tops_looked_at": 2}}, "forms": [{"form": "A", "Ta": {"neighbours_A": {"Ru": [2.63, 2.63, 2.66, 2.66, 2.73, 2.74, 2.74, 2.75, 2.75, 2.79, 2.79]}, "next_atom_beyond_those_A": 3.68, "Voronoi_volume_A3": 15.4, "from_the_nearest_Ru_site_A": 0.13, "Bader_charge_e": 1.39}, "emptiest_Ru_site_before_it_was_emptied": {"neighbours_A": {"Ru": [2.64, 2.64, 2.64, 2.64, 2.64, 2.64, 2.7, 2.7, 2.7, 2.7, 2.7, 2.7]}, "next_atom_beyond_those_A": 3.78, "Voronoi_volume_A3": 13.5}, "nearest_atom_to_that_site_now_A": 2.51, "Ta_to_that_A": 2.51, "over_the_lowest_form_eV": {"r²SCAN": 0.0}}, {"form": "B", "Ta": {"neighbours_A": {"Ru": [2.67, 2.67, 2.68, 2.69, 2.69, 2.71, 2.71, 2.73, 2.73, 2.74, 2.75, 2.75]}, "next_atom_beyond_those_A": 3.75, "Voronoi_volume_A3": 14.1, "from_the_nearest_Ru_site_A": 0.03, "Bader_charge_e": 1.41}, "emptiest_Ru_site_before_it_was_emptied": {"neighbours_A": {"Ru": [2.64, 2.64, 2.64, 2.64, 2.64, 2.64, 2.7, 2.7, 2.7, 2.7, 2.7, 2.7]}, "next_atom_beyond_those_A": 3.78, "Voronoi_volume_A3": 13.5}, "nearest_atom_to_that_site_now_A": 2.56, "Ta_to_that_A": 5.02, "over_the_lowest_form_eV": {"r²SCAN": 0.03}}, {"form": "C", "Ta": {"neighbours_A": {"Ru": [2.64, 2.64, 2.67, 2.68, 2.68, 2.71, 2.72, 2.72, 2.77, 2.79, 2.86]}, "next_atom_beyond_those_A": 3.66, "Voronoi_volume_A3": 15.4, "from_the_nearest_Ru_site_A": 0.12, "Bader_charge_e": 1.38}, "emptiest_Ru_site_before_it_was_emptied": {"neighbours_A": {"Ru": [2.64, 2.64, 2.64, 2.64, 2.64, 2.64, 2.7, 2.7, 2.7, 2.7, 2.7, 2.7]}, "next_atom_beyond_those_A": 3.78, "Voronoi_volume_A3": 13.5}, "nearest_atom_to_that_site_now_A": 2.59, "Ta_to_that_A": 2.59, "over_the_lowest_form_eV": {"r²SCAN": 0.07}}, {"form": "D", "Ta": {"neighbours_A": {"Ru": [2.67, 2.67, 2.67, 2.67, 2.68, 2.68, 2.73, 2.73, 2.74, 2.74, 2.76, 2.76]}, "next_atom_beyond_those_A": 3.77, "Voronoi_volume_A3": 14.0, "from_the_nearest_Ru_site_A": 0.0, "Bader_charge_e": 1.42}, "emptiest_Ru_site_before_it_was_emptied": {"neighbours_A": {"Ru": [2.64, 2.64, 2.64, 2.64, 2.64, 2.64, 2.7, 2.7, 2.7, 2.7, 2.7, 2.7]}, "next_atom_beyond_those_A": 3.78, "Voronoi_volume_A3": 13.5}, "nearest_atom_to_that_site_now_A": 2.61, "Ta_to_that_A": 5.41, "over_the_lowest_form_eV": {"r²SCAN": 0.09}}, {"form": "E", "Ta": {"neighbours_A": {"Ru": [2.67, 2.67, 2.68, 2.68, 2.68, 2.68, 2.73, 2.73, 2.74, 2.74, 2.75, 2.75]}, "next_atom_beyond_those_A": 3.77, "Voronoi_volume_A3": 14.0, "from_the_nearest_Ru_site_A": 0.0, "Bader_charge_e": 1.4}, "emptiest_Ru_site_before_it_was_emptied": {"neighbours_A": {"Ru": [2.64, 2.64, 2.64, 2.64, 2.64, 2.64, 2.7, 2.7, 2.7, 2.7, 2.7, 2.7]}, "next_atom_beyond_those_A": 3.78, "Voronoi_volume_A3": 13.5}, "nearest_atom_to_that_site_now_A": 2.61, "Ta_to_that_A": 4.68, "over_the_lowest_form_eV": {"r²SCAN": 0.14}}], "lowest_form_over_the_lowest_state_of_Ta_here_eV": {"r²SCAN": 2.72, "PBEsol": 2.93, "RPBE": 2.57}, "main_hops": [{"hop": 1, "between_forms": ["C", "C"], "atoms_that_move_A": [["Ta", 2.47]], "Ta_at_the_top": {"neighbours_A": {"Ru": [2.44, 2.48, 2.48, 2.52, 2.89, 2.89, 2.89, 2.89]}, "next_atom_beyond_those_A": 3.5, "Voronoi_volume_A3": 17.3, "Bader_charge_e": 1.38}, "top_over_its_two_ends_eV": {"r²SCAN": [1.54, 1.54]}, "top_over_the_lowest_form_eV": {"r²SCAN": 1.62}}, {"hop": 2, "between_forms": ["one that isn't listed", "C"], "atoms_that_move_A": [["Ru", 2.66]], "Ru_at_the_top": {"neighbours_A": {"Ru": [2.4, 2.45, 2.45, 2.54, 2.8, 2.8, 2.86, 2.86]}, "next_atom_beyond_those_A": 3.42, "Voronoi_volume_A3": 16.8, "Bader_charge_e": 0.07}, "top_over_the_lowest_form_eV": {"r²SCAN": 2.32}}, {"hop": 3, "between_forms": ["E", "C"], "atoms_that_move_A": [["Ru", 2.64]], "Ru_at_the_top": {"neighbours_A": {"Ru": [2.39, 2.44, 2.44, 2.55, 2.81, 2.81, 2.82, 2.82]}, "next_atom_beyond_those_A": 3.47, "Voronoi_volume_A3": 16.8, "Bader_charge_e": 0.07}, "top_over_its_two_ends_eV": {"r²SCAN": [2.23, 2.3]}, "top_over_the_lowest_form_eV": {"r²SCAN": 2.37}}], "lowest_route_in_any_direction": {"hops_in_a_repeat": 6, "repeat_A": 2.7, "highest_hop": 3, "migration_barrier_eV": {"r²SCAN": 2.37, "PBEsol": 2.44, "RPBE": 2.18}}}, {"defect": "Ta as an interstitial, or on a site beside an interstitial Ru atom", "not_calculated": "The learned potential put this defect's forms, and any routes that it found, over 1 eV above another's."}], "at_the_interface": [{"defect": "Ta on a site", "searched": {"PET-MAD": {"starts": 20, "forms": 4}, "r²SCAN": {"forms": 1}}, "forms": [{"form": "A", "Ta": {"height_A": -0.55, "neighbours_A": {"N": [2.33, 2.33, 2.33], "Ru": [2.6, 2.61, 2.61, 2.9, 2.9, 2.91, 3.0, 3.0, 3.01], "Al": [2.88, 2.89, 2.89]}, "next_atom_beyond_those_A": 3.93, "Voronoi_volume_A3": 13.3, "from_the_nearest_Ru_site_A": 0.54, "Bader_charge_e": 1.68}, "over_the_lowest_form_eV": {"r²SCAN": 0.0}}], "lowest_form_over_the_lowest_state_of_Ta_here_eV": {"r²SCAN": 0.0, "PBEsol": 0.0, "RPBE": 0.0}}, {"defect": "Ta in place of Ru, with one Ru vacancy", "searched": {"PET-MAD": {"starts": 88, "forms": 63, "paths": 115}, "r²SCAN": {"forms": 9, "paths": 6, "further_tops_looked_at": 3}}, "forms": [{"form": "A", "Ta": {"height_A": -0.57, "neighbours_A": {"N": [2.33, 2.33, 2.33], "Ru": [2.62, 2.62, 2.62, 2.98, 2.98, 2.98, 2.99, 3.0, 3.0], "Al": [2.89, 2.9, 2.9]}, "next_atom_beyond_those_A": 3.92, "Voronoi_volume_A3": 13.6, "from_the_nearest_Ru_site_A": 0.52, "Bader_charge_e": 1.71}, "emptiest_Ru_site_before_it_was_emptied": {"height_A": -1.08, "neighbours_A": {"Ru": [2.55, 2.55, 2.55, 2.55, 2.55, 2.55, 2.86, 2.86, 2.86], "N": [2.8, 2.8, 2.8], "Al": [3.23, 3.23, 3.23]}, "next_atom_beyond_those_A": 3.7, "Voronoi_volume_A3": 13.7}, "nearest_atom_to_that_site_now_A": 2.45, "Ta_to_that_A": 5.43, "over_the_lowest_form_eV": {"r²SCAN": 0.0}}, {"form": "B", "Ta": {"height_A": -0.88, "neighbours_A": {"N": [2.11], "Ru": [2.53, 2.6, 2.74, 2.74, 2.75, 2.75, 2.76, 2.87], "Al": [2.81]}, "next_atom_beyond_those_A": 3.07, "Voronoi_volume_A3": 13.9, "from_the_nearest_Ru_site_A": 0.15, "Bader_charge_e": 1.59}, "emptiest_Ru_site_before_it_was_emptied": {"height_A": -1.03, "neighbours_A": {"N": [2.2], "Ru": [2.53, 2.55, 2.58, 2.65, 2.71, 2.71, 2.72, 2.72, 2.86], "Al": [2.83]}, "next_atom_beyond_those_A": 3.25, "Voronoi_volume_A3": 13.3}, "nearest_atom_to_that_site_now_A": 2.01, "Ta_to_that_A": 5.38, "over_the_lowest_form_eV": {"r²SCAN": 1.06}}, {"form": "C", "Ta": {"height_A": -0.83, "neighbours_A": {"N": [2.06]}, "next_atom_beyond_those_A": 2.61, "Voronoi_volume_A3": 14.4, "from_the_nearest_Ru_site_A": 0.24, "Bader_charge_e": 1.55}, "emptiest_Ru_site_before_it_was_emptied": {"height_A": -1.03, "neighbours_A": {"N": [2.2], "Ru": [2.53, 2.55, 2.58, 2.65, 2.71, 2.71, 2.72, 2.72, 2.86], "Al": [2.83]}, "next_atom_beyond_those_A": 3.25, "Voronoi_volume_A3": 13.3}, "nearest_atom_to_that_site_now_A": 2.05, "Ta_to_that_A": 2.69, "over_the_lowest_form_eV": {"r²SCAN": 1.11}}, {"form": "D", "Ta": {"height_A": -0.94, "neighbours_A": {"N": [2.06]}, "next_atom_beyond_those_A": 2.6, "Voronoi_volume_A3": 15.0, "from_the_nearest_Ru_site_A": 0.19, "Bader_charge_e": 1.54}, "emptiest_Ru_site_before_it_was_emptied": {"height_A": -1.03, "neighbours_A": {"N": [2.2], "Ru": [2.53, 2.55, 2.58, 2.65, 2.71, 2.71, 2.72, 2.72, 2.86], "Al": [2.83]}, "next_atom_beyond_those_A": 3.25, "Voronoi_volume_A3": 13.3}, "nearest_atom_to_that_site_now_A": 2.08, "Ta_to_that_A": 2.8, "over_the_lowest_form_eV": {"r²SCAN": 1.34}}], "lowest_form_over_the_lowest_state_of_Ta_here_eV": {"r²SCAN": 0.91, "PBEsol": 1.06, "RPBE": 0.79}, "main_hops": [{"hop": 1, "between_forms": ["D", "C"], "atoms_that_move_A": [["Ta", 2.77]], "Ta_at_the_top": {"height_A": -0.92, "neighbours_A": {"N": [2.05]}, "next_atom_beyond_those_A": 2.47, "Voronoi_volume_A3": 16.5, "Bader_charge_e": 1.53}, "top_over_its_two_ends_eV": {"r²SCAN": [1.04, 1.26]}, "top_over_the_lowest_form_eV": {"r²SCAN": 2.38}}, {"hop": 2, "between_forms": ["D", "one that isn't listed"], "atoms_that_move_A": [["Ru", 2.83], ["Ru", 0.83]], "Ru_at_the_top": {"height_A": -0.97, "neighbours_A": {"N": [2.11], "Ru": [2.41, 2.46, 2.69, 2.72, 2.78]}, "next_atom_beyond_those_A": 2.89, "Voronoi_volume_A3": 16.0, "Bader_charge_e": 0.14, "moment_muB": 0.67}, "top_over_the_lowest_form_eV": {"r²SCAN": 2.63}}, {"hop": 3, "between_forms": ["B", "C"], "atoms_that_move_A": [["Ru", 2.81]], "Ru_at_the_top": {"height_A": -0.98, "neighbours_A": {"N": [2.12], "Ru": [2.38, 2.46, 2.68, 2.73, 2.74]}, "next_atom_beyond_those_A": 2.9, "Voronoi_volume_A3": 16.2, "Bader_charge_e": 0.24, "moment_muB": 1.01}, "top_over_its_two_ends_eV": {"r²SCAN": [1.64, 1.59]}, "top_over_the_lowest_form_eV": {"r²SCAN": 2.7}}], "lowest_route_along_[2-1-10]": {"hops_in_a_repeat": 12, "repeat_A": {"[2-1-10]": 5.41, "[01-10]": 0.0}, "highest_hop": 3, "migration_barrier_eV": {"r²SCAN": 2.7, "PBEsol": 2.91, "RPBE": 2.52}}, "lowest_route_along_[01-10]": {"hops_in_a_repeat": 12, "repeat_A": {"[2-1-10]": 2.7, "[01-10]": 4.68}, "highest_hop": 3, "migration_barrier_eV": {"r²SCAN": 2.7, "PBEsol": 2.91, "RPBE": 2.52}}}, {"defect": "Ta as an interstitial, or on a site beside an interstitial Ru atom", "not_calculated": "The learned potential put this defect's forms, and any routes that it found, over 1 eV above another's."}], "result": {"in the perfect crystal": {"carried_in_r²SCAN_by": "Ta in place of Ru, with one Ru vacancy", "activation_energy_eV": {"r²SCAN": 5.1, "PBEsol": 5.36, "RPBE": 4.75}}, "along [2-1-10]": {"carried_in_r²SCAN_by": "Ta in place of Ru, with one Ru vacancy", "activation_energy_eV": {"r²SCAN": 3.61, "PBEsol": 3.97, "RPBE": 3.32}}, "along [01-10]": {"carried_in_r²SCAN_by": "Ta in place of Ru, with one Ru vacancy", "activation_energy_eV": {"r²SCAN": 3.61, "PBEsol": 3.97, "RPBE": 3.32}}, "segregation_energy_eV_negative_if_bound": {"r²SCAN": -1.47, "PBEsol": -1.56, "RPBE": -1.3}, "easiest_top_over_the_lowest_state_in_the_perfect_crystal_eV": {"r²SCAN": 2.14, "PBEsol": 2.41, "RPBE": 2.02}, "easiest_direction_less_the_perfect_crystal_eV": {"r²SCAN": -1.48, "PBEsol": -1.39, "RPBE": -1.43}, "agreement": "The methods agree on the sign. In r²SCAN, PBEsol and RPBE the activation energy is lower along the interface. They span 0.09 eV, or 6% of the largest.", "with_the_segregation_energy_counted": {"about": "That difference plus the segregation energy is the change in the activation energy of the flux of Ta, while it's dilute and in equilibrium with the perfect crystal. A strongly bound one soon fills its sites, and then gains less.", "easiest_direction_less_the_perfect_crystal_eV": {"r²SCAN": -2.95, "PBEsol": -2.95, "RPBE": -2.72}, "agreement": "The methods agree on the sign. In r²SCAN, PBEsol and RPBE that flux has a lower activation energy along the interface. They span 0.23 eV, or 8% of the largest."}, "log10_rates": {"about": "The common logarithm of (kT/h) exp(−E/kT), per second, with that activation energy as E. The prefactor is assumed, and entropies and correlation are left out, so it may be off by a few powers of ten.", "at_100_C": {"easiest direction": {"r²SCAN": -35.9, "PBEsol": -40.7, "RPBE": -31.9, "spread": 8.8}, "perfect crystal": {"r²SCAN": -56.0, "PBEsol": -59.5, "RPBE": -51.3, "spread": 8.2}}, "at_400_C": {"easiest direction": {"r²SCAN": -13.9, "PBEsol": -16.6, "RPBE": -11.7, "spread": 4.9}, "perfect crystal": {"r²SCAN": -25.0, "PBEsol": -27.0, "RPBE": -22.4, "spread": 4.6}}}}, "structures": {"of": "Ta in place of Ru, with one Ru vacancy, at the interface, relaxed in r²SCAN", "cell_A": [[8.1129, 4.684, 0.0], [-8.1129, 4.684, 0.0], [0.0, 0.0, 25.2926]], "interface_at_z_A": 12.65, "symbols": "N N N Al Al Al N N N Al Al Al N N N Al Al Al Ru Ru Ru Ru Ru Ru Ru Ru Ru Ru Ru Ru N N N Al Al Al N N N Al Al Al N N N Al Al Al N N N Al Al Al N N N Al Al Al N N N Al Al Al N N N Al Al Al N N N Al Al Al N N N Al Al Al Ru Ru Ru Ru Ru Ru Ru Ru Ru Ru Ru Ru Ru Ru Ru Ru Ru Ru Ru Ru Ru Ru Ru Ru Ru Ru Ru Ru Ru Ru Ru Ru Ru Ru Ru Ru Ru Ru Ru Ru Ru Ru Ru Ru Ru Ru Ru Ru Ru Ru Ru Ru Ru Ru Ru Ru Ru Ru Ru Ru Ru Ru Ru Ru Ru Ru Ru Ru Ru Ru Ta", "lowest_form_A": [[3.61, 0.01, 21.11], [-1.79, 3.13, 21.11], [0.91, 1.56, 21.11], [2.7, 1.58, 21.74], [2.7, 4.67, 21.74], [0.03, 3.13, 21.74], [0.9, 4.7, 21.11], [-4.49, 7.81, 21.11], [-1.8, 6.24, 21.11], [-0.0, 6.27, 21.74], [-0.0, 9.36, 21.74], [-2.68, 7.81, 21.74], [6.31, 4.7, 21.11], [0.92, 7.81, 21.11], [3.61, 6.24, 21.11], [5.41, 6.27, 21.74], [5.41, 9.36, 21.74], [2.73, 7.81, 21.74], [0.45, 0.8, 24.23], [-0.9, 3.12, 24.23], [1.81, 3.13, 24.2], [3.17, 0.78, 24.23], [-2.25, 5.48, 24.23], [-3.6, 7.8, 24.23], [-0.89, 7.81, 24.2], [0.47, 5.47, 24.23], [3.16, 5.48, 24.23], [1.8, 7.8, 24.23], [4.51, 7.81, 24.2], [5.88, 5.47, 24.23], [2.68, 1.64, 13.65], [0.02, 0.02, 13.68], [0.08, 3.12, 13.65], [3.6, 0.02, 14.19], [-1.78, 3.13, 14.19], [0.88, 1.52, 14.3], [3.61, 0.01, 16.11], [-1.79, 3.13, 16.11], [0.91, 1.57, 16.17], [2.72, 1.56, 16.74], [0.0, -0.0, 16.73], [0.0, 3.13, 16.74], [2.71, 1.57, 18.63], [0.01, 0.0, 18.63], [0.01, 3.13, 18.63], [3.61, 0.0, 19.21], [-1.8, 3.13, 19.21], [0.91, 1.56, 19.21], [0.02, 6.23, 13.68], [-2.69, 4.72, 13.68], [-2.72, 7.81, 13.68], [0.88, 4.74, 14.3], [-4.45, 7.82, 14.3], [-1.78, 6.28, 14.21], [0.91, 4.69, 16.17], [-4.5, 7.81, 16.17], [-1.79, 6.26, 16.13], [0.0, 6.26, 16.73], [-2.7, 4.69, 16.7], [-2.68, 7.81, 16.73], [0.01, 6.25, 18.63], [-2.7, 4.69, 18.61], [-2.69, 7.81, 18.63], [0.91, 4.69, 19.21], [-4.49, 7.81, 19.21], [-1.8, 6.25, 19.21], [5.43, 6.23, 13.68], [2.67, 4.63, 13.65], [2.68, 7.81, 13.68], [6.33, 4.66, 14.21], [0.88, 7.81, 14.21], [3.61, 6.24, 14.19], [6.32, 4.68, 16.13], [0.9, 7.81, 16.13], [3.61, 6.24, 16.11], [5.42, 6.25, 16.7], [2.72, 4.7, 16.74], [2.71, 7.81, 16.7], [5.42, 6.25, 18.61], [2.71, 4.69, 18.63], [2.72, 7.81, 18.61], [6.32, 4.7, 19.21], [0.92, 7.81, 19.21], [3.62, 6.25, 19.21], [-0.89, 1.57, 1.03], [-2.26, 3.93, 1.02], [0.45, 3.89, 1.01], [1.84, 1.57, 1.01], [0.46, 0.8, 3.13], [-0.9, 3.13, 3.14], [1.81, 3.13, 3.15], [3.17, 0.78, 3.14], [-0.89, 1.57, 5.3], [-2.25, 3.91, 5.28], [0.46, 3.91, 5.28], [1.81, 1.57, 5.28], [0.45, 0.78, 7.42], [-0.88, 3.13, 7.43], [1.81, 3.13, 7.44], [3.16, 0.8, 7.43], [-0.88, 1.55, 9.56], [-2.22, 3.89, 9.53], [0.49, 3.93, 9.54], [1.78, 1.58, 9.54], [-0.76, 3.12, 11.57], [3.1, 0.91, 11.57], [-3.6, 6.25, 1.03], [-4.97, 8.61, 1.01], [-2.25, 8.57, 1.02], [-0.87, 6.26, 1.01], [-2.24, 5.48, 3.13], [-3.61, 7.81, 3.13], [-0.89, 7.81, 3.15], [0.46, 5.46, 3.13], [-3.6, 6.25, 5.3], [-4.95, 8.59, 5.28], [-2.25, 8.6, 5.28], [-0.89, 6.25, 5.28], [-2.25, 5.47, 7.42], [-3.58, 7.81, 7.42], [-0.89, 7.81, 7.44], [0.45, 5.48, 7.41], [-3.59, 6.27, 9.56], [-4.95, 8.56, 9.54], [-2.2, 8.61, 9.54], [-0.92, 6.28, 9.54], [-2.32, 5.34, 11.6], [-3.34, 7.81, 11.61], [0.33, 0.57, 11.61], [0.34, 5.69, 11.61], [1.81, 6.25, 1.03], [0.44, 8.61, 1.02], [3.16, 8.57, 1.02], [4.54, 6.26, 1.02], [3.17, 5.48, 3.14], [1.8, 7.81, 3.13], [4.52, 7.81, 3.14], [5.87, 5.46, 3.13], [1.81, 6.25, 5.3], [0.46, 8.59, 5.28], [3.16, 8.59, 5.28], [4.52, 6.25, 5.28], [3.15, 5.46, 7.43], [1.82, 7.81, 7.42], [4.52, 7.81, 7.43], [5.87, 5.48, 7.42], [1.79, 6.25, 9.56], [0.45, 8.55, 9.54], [3.17, 8.62, 9.53], [4.49, 6.24, 9.53], [3.09, 5.36, 11.57], [1.96, 7.82, 11.6], [4.51, 7.82, 11.54], [5.79, 5.61, 11.61], [1.81, 3.13, 12.08]], "top_of_the_easiest_route_A": [[3.61, 0.01, 21.11], [-1.79, 3.13, 21.11], [0.91, 1.56, 21.11], [2.7, 1.58, 21.74], [2.7, 4.67, 21.74], [0.03, 3.13, 21.74], [0.9, 4.7, 21.11], [-4.49, 7.81, 21.11], [-1.8, 6.24, 21.11], [-0.0, 6.27, 21.74], [-0.0, 9.36, 21.74], [-2.68, 7.81, 21.74], [6.31, 4.7, 21.11], [0.92, 7.81, 21.11], [3.61, 6.24, 21.11], [5.41, 6.27, 21.74], [5.41, 9.36, 21.74], [2.73, 7.81, 21.74], [0.45, 0.8, 24.23], [-0.9, 3.12, 24.23], [1.81, 3.13, 24.2], [3.17, 0.78, 24.23], [-2.25, 5.48, 24.23], [-3.6, 7.8, 24.23], [-0.89, 7.81, 24.2], [0.47, 5.47, 24.23], [3.16, 5.48, 24.23], [1.8, 7.8, 24.23], [4.51, 7.81, 24.2], [5.88, 5.47, 24.23], [2.41, 1.75, 13.66], [-0.14, 0.19, 13.76], [-0.24, 3.29, 13.75], [3.35, 0.18, 14.22], [-2.02, 3.3, 14.25], [0.69, 1.79, 14.36], [3.44, 0.12, 16.14], [-1.96, 3.24, 16.16], [0.76, 1.69, 16.22], [2.58, 1.68, 16.76], [-0.13, 0.1, 16.74], [-0.15, 3.25, 16.75], [2.63, 1.63, 18.64], [-0.07, 0.06, 18.64], [-0.07, 3.2, 18.64], [3.54, 0.06, 19.21], [-1.87, 3.19, 19.21], [0.83, 1.62, 19.21], [-0.2, 6.4, 13.56], [-2.96, 4.86, 13.73], [-2.91, 7.94, 13.73], [0.72, 4.83, 14.23], [-4.71, 7.95, 14.23], [-2.0, 6.37, 14.19], [0.77, 4.8, 16.13], [-4.65, 7.91, 16.14], [-1.92, 6.35, 16.12], [-0.13, 6.35, 16.74], [-2.85, 4.8, 16.71], [-2.83, 7.9, 16.71], [-0.07, 6.31, 18.63], [-2.78, 4.75, 18.62], [-2.77, 7.87, 18.62], [0.84, 4.75, 19.22], [-4.56, 7.87, 19.21], [-1.87, 6.3, 19.21], [5.24, 6.41, 13.64], [2.54, 4.85, 13.67], [2.49, 7.94, 13.74], [6.13, 4.82, 14.26], [0.72, 7.92, 14.25], [3.43, 6.39, 14.24], [6.17, 4.8, 16.15], [0.75, 7.91, 16.15], [3.48, 6.36, 16.14], [5.28, 6.36, 16.74], [2.58, 4.79, 16.72], [2.57, 7.91, 16.72], [5.34, 6.31, 18.64], [2.63, 4.75, 18.62], [2.64, 7.87, 18.62], [6.24, 4.74, 19.21], [0.84, 7.86, 19.21], [3.54, 6.3, 19.21], [-0.86, 1.54, 1.02], [-2.23, 3.9, 1.01], [0.49, 3.86, 1.02], [1.87, 1.54, 1.01], [0.54, 0.74, 3.14], [-0.83, 3.08, 3.13], [1.88, 3.08, 3.14], [3.24, 0.72, 3.14], [-0.78, 1.5, 5.28], [-2.14, 3.82, 5.29], [0.57, 3.83, 5.29], [1.92, 1.49, 5.26], [0.6, 0.67, 7.41], [-0.74, 3.04, 7.42], [1.96, 3.02, 7.42], [3.33, 0.67, 7.39], [-0.69, 1.47, 9.53], [-2.07, 3.81, 9.63], [0.68, 3.77, 9.58], [2.0, 1.4, 9.46], [-0.54, 3.07, 11.67], [2.21, 2.56, 11.59], [4.7, 0.36, 11.66], [-3.56, 6.23, 1.02], [-4.93, 8.59, 1.02], [-2.22, 8.55, 1.02], [-0.84, 6.23, 1.01], [-2.17, 5.42, 3.14], [-3.54, 7.77, 3.12], [-0.82, 7.76, 3.13], [0.54, 5.41, 3.13], [-3.48, 6.18, 5.27], [-4.84, 8.52, 5.27], [-2.12, 8.52, 5.28], [-0.78, 6.17, 5.26], [-2.1, 5.36, 7.42], [-3.44, 7.74, 7.35], [-0.74, 7.7, 7.4], [0.62, 5.36, 7.43], [-3.42, 6.15, 9.47], [-4.74, 8.42, 9.53], [-2.02, 8.43, 9.54], [-0.74, 6.08, 9.51], [-3.35, 2.66, 11.68], [-3.29, 7.72, 11.63], [-0.67, 7.5, 11.56], [0.62, 5.4, 11.55], [1.85, 6.23, 1.02], [0.48, 8.59, 1.01], [3.19, 8.55, 1.02], [4.57, 6.23, 1.01], [3.24, 5.43, 3.13], [1.88, 7.77, 3.13], [4.59, 7.76, 3.13], [5.94, 5.41, 3.13], [1.92, 6.17, 5.27], [0.57, 8.52, 5.28], [3.28, 8.5, 5.3], [4.62, 6.17, 5.27], [3.3, 5.35, 7.42], [1.98, 7.72, 7.41], [4.68, 7.71, 7.44], [6.02, 5.36, 7.42], [2.01, 6.15, 9.54], [0.68, 8.47, 9.54], [3.42, 8.51, 9.58], [4.66, 6.07, 9.53], [3.16, 5.18, 11.61], [2.2, 7.78, 11.64], [6.05, 5.29, 11.52], [0.52, 0.53, 11.81]]}, "notes_on_the_results": {"doubts": ["For Ta in place of Ru, with one Ru vacancy, at the interface: at its highest point in either direction the two sides have sheared by 0.4 Å, which one defect couldn't do to a wide interface, so that barrier may depend on the cell's width."]}, "run_times": ["search for forms and paths on the learned potential PET-MAD, 15 runs (95 to 156 atoms): 2 to 4,770 s each on 8 vCPUs (AMD EPYC, AMD EPYC 9755, Intel Xeon).", "search for forms and paths on the learned potential PET-MAD, 3 runs (155 to 157 atoms): 13 to 5,182 s each on 16 vCPUs (AMD EPYC, Intel Xeon, Intel Xeon 6975P-C).", "force constants on the learned potential PET-MAD, from which DFT's optimiser starts, 7 runs (155 to 156 atoms): 40 to 221 s each on 8 vCPUs (AMD EPYC, AMD EPYC 9755, Intel Xeon).", "r²SCAN relaxations of forms, paths and saddles in the DFT code, 9 runs (155 to 156 atoms): 13 to 122 s each on one H100.", "r²SCAN single point, with a search for lower electronic states, in the DFT code, 8 runs (155 to 156 atoms): 52 to 72 s each on one H100.", "PBEsol stresses of the perfect crystal, for its lattice, in the DFT code (2 atoms): 13 s on 16 vCPUs (AMD EPYC).", "PBEsol single point, with a search for lower electronic states, in the DFT code, 3 runs (155 to 156 atoms): 26 to 29 s each on one H100.", "RPBE stresses of the perfect crystal, for its lattice, in the DFT code (2 atoms): 13 s on 16 vCPUs (AMD EPYC).", "RPBE single point, with a search for lower electronic states, in the DFT code, 3 runs (155 to 156 atoms): 28 to 42 s each on one H100.", "r²SCAN single point, with a search for lower electronic states, in the DFT code (156 atoms): 51 s on one H200.", "PBEsol single point, with a search for lower electronic states, in the DFT code (156 atoms): 24 s on one H200.", "RPBE single point, with a search for lower electronic states, in the DFT code (156 atoms): 26 s on one H200.", "r²SCAN relaxations of forms, paths and saddles in the DFT code, 10 runs (95 to 96 atoms): 259 to 1,581 s each on 8 vCPUs (AMD EPYC, Intel Xeon).", "r²SCAN single point, with a search for lower electronic states, in the DFT code, 10 runs (95 to 96 atoms): 584 to 1,630 s each on 8 vCPUs (AMD EPYC, AMD EPYC 9755, Intel Xeon).", "PBEsol single point, with a search for lower electronic states, in the DFT code, 6 runs (95 to 96 atoms): 355 to 808 s each on 8 vCPUs (AMD EPYC, AMD EPYC 9755).", "RPBE single point, with a search for lower electronic states, in the DFT code, 6 runs (95 to 96 atoms): 338 to 852 s each on 8 vCPUs (AMD EPYC, AMD EPYC 9755)."]}